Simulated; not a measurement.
{"material": "amorphous SiO₂/largely crystalline HfO₂ with an oxide layer of 75% Sn and 25% Nd", "family": "dipole layers between amorphous silica and largely crystalline hafnia", "design": {"dopant": "Sn", "codopant": "Nd", "share": 25}, "added_cations_1e14_per_cm2": {"Nd": 1.81, "Sn": 5.44}, "method": "Learned potentials made this structure. NEP89 quenched the two films, and PET-MAD relaxed them, and then, with every mass set to 25 u, melted the middle of the stack at 5000 K, held it at 3200 K for 4.5 ps, cooled it to 1400 K in 9 ps and then to 100 K, and relaxed it. r²SCAN in our DFT code at 500 eV (PAW, Γ point, dipole correction) then relaxed it for up to 12 steps, towards 0.12 eV/Å. Atoms tagged 0 stayed where the potentials put them, and those tagged 2 moved as one body. The undoped stacks' and crystalline oxides' values were calculated beforehand in our DFT code, with the same PAW files. A threshold shift is the vacuum step of a blank, which is the same stack with a layer of HfO₂, less this stack's. The learned potential is poor for open 4f shells, so it melted La in place of Nd, and only the DFT relaxation tells the two apart. There Nd is trivalent, with its 4f electrons held in the core, so their levels are left out of the gap.", "check_against_measurements": "This method missed its check: for six elements, differences between mean shifts were 0.32 V off, where 0.25 was allowed and predicting no change gives 0.44. That supports a large change's direction, and not its size. The other quantities are unchecked. No measured shift was compared for Nd. No measured shift was compared for Sn.", "limits": "There is no silicon channel, gate metal or fixed charge, and the layer was put at the interface by hand. The potentials have no explicit long-range electrostatics. PET-MAD's energies favour large dipoles more than r²SCAN's do, so it probably exaggerates differences between layers. The slab's free faces can set its gap. The melt's height is fixed by an assumed volume for each oxide, which the added thickness mostly repeats.", "note": "This is one small glass. Its step scatters from glass to glass by 0.6 to 1.2 V, depending on the layer, so only the mean of many is a prediction. A state's shares are as our DFT code divides it among the atoms, and another division would give other shares.", "caution": "Some of these results are doubtful; see the notes after them.", "zero_of_the_shifts": "The blank only adds HfO₂ to HfO₂, which should shift nothing, yet its vacuum step lies 0.26 ± 0.05 V from that of the stack with no layer, for an unknown cause. So the zero of these shifts is unsure by about that much, and those from the blank were mostly more negative than the measured ones. This layer's mean shift is negative from the blank and positive from the stack with no layer, so the calculation doesn't show which way it moves a threshold.", "threshold_shift_of_all_cells_V": {"mean": -0.174, "standard_error": 0.07, "cells": 122, "mean_from_the_stack_with_no_layer": 0.072}, "r2SCAN": {"vacuum_step_hafnia_less_silica_eV": -0.996, "slab_gap_eV": 2.27, "highest_filled_state_shares": {"O": 0.59, "Si": 0.01, "Hf": 0.01, "Sn": 0.38, "Nd": 0.01}, "lowest_empty_state_shares": {"O": 0.88, "Si": 0.11, "Hf": 0.0, "Sn": 0.01, "Nd": 0.0}, "threshold_shift_V": -0.63, "largest_force_left_eV_per_angstrom": 0.629, "dopants": {"Nd": {"effective_coordination_number": 4.98, "oxygen_bond_angstrom": 2.371, "share_of_its_oxygens_on_Si": 0.64, "share_of_its_oxygens_on_Hf": 0.09}, "Sn": {"effective_coordination_number": 4.53, "oxygen_bond_angstrom": 2.062, "share_of_its_oxygens_on_Si": 0.48, "share_of_its_oxygens_on_Hf": 0.39}}, "Si_O_Si_bridges": 38, "oxygens_on_one_Si": 20, "O_O_bonds": 1}, "structure_from_the_learned_potentials": {"cell_angstrom": [10.5, 10.5, 30.0], "elements": "O O O Si O Si Si Si O O O O O O Si O Si Si O O O O O O Si O Si O O Si Si Si O Si O O O Si Si O O O O O O O O Si O O O Si O Si O O O O O O Si O Si O Si O Si O Si O Si O O O O O O O Hf O O O O O O Hf Hf Hf O Hf O Hf O O Hf O O O O O O O O O O Hf O O Hf O O O O Hf O Hf Hf O O O O Hf O Hf O O Hf O O O Hf Hf O O Hf Hf Hf Hf O Hf Hf O O Hf O O O Sn O Sn Nd Nd O O O O O Sn Sn O O O Sn O O Sn O", "tags": "10100011111111100111100011000101010111110011101110101110000000100111000011211211212212221111122212121121122211221111222221211221111121222221222111111111111111111111111", "positions_angstrom": [[7.361, 0.436, 11.357], [4.009, 0.845, 6.079], [0.365, 2.881, 9.994], [4.506, 9.771, 6.194], [3.148, 3.468, 6.547], [2.521, 4.906, 7.143], [1.713, 4.687, 12.944], [9.302, 2.96, 9.565], [5.882, 4.915, 14.353], [2.669, 3.041, 16.543], [4.149, 0.86, 17.091], [2.071, 7.823, 12.545], [3.181, 5.474, 13.012], [8.77, 9.753, 12.888], [2.736, 1.402, 16.424], [4.399, 2.02, 8.439], [7.486, 9.611, 6.386], [3.894, 2.534, 9.872], [5.163, 2.075, 10.825], [0.213, 1.129, 11.891], [0.234, 9.226, 14.756], [7.993, 0.663, 6.244], [10.472, 0.589, 6.629], [8.596, 8.468, 5.971], [3.483, 7.052, 12.645], [6.584, 5.678, 11.055], [9.773, 7.464, 6.527], [3.448, 8.718, 5.483], [9.188, 4.302, 8.657], [5.652, 0.555, 11.247], [3.411, 1.947, 7.142], [2.159, 4.531, 16.973], [0.634, 7.739, 5.638], [1.228, 2.209, 11.188], [2.069, 1.305, 7.8], [4.383, 7.202, 11.344], [9.906, 7.521, 12.872], [7.931, 9.372, 11.499], [7.748, 10.097, 17.24], [8.416, 2.969, 10.928], [2.666, 6.396, 6.435], [0.243, 10.16, 9.024], [8.832, 8.986, 10.237], [3.176, 4.094, 9.591], [7.335, 2.177, 13.665], [9.349, 5.873, 6.454], [5.552, 9.979, 10.016], [0.694, 7.216, 11.937], [0.59, 7.829, 10.46], [8.902, 1.745, 8.523], [2.868, 0.729, 14.97], [9.834, 4.478, 7.168], [0.798, 5.602, 11.937], [9.462, 8.666, 13.965], [1.236, 4.65, 14.472], [1.863, 9.152, 7.323], [10.144, 7.732, 8.104], [6.03, 9.548, 5.613], [9.42, 3.087, 6.363], [0.948, 4.583, 7.317], [9.185, 1.55, 6.922], [3.348, 5.159, 8.5], [5.894, 7.064, 10.752], [7.209, 9.273, 7.948], [2.166, 7.961, 6.209], [5.455, 7.374, 16.484], [10.201, 8.681, 9.425], [6.82, 8.209, 11.603], [1.078, 0.036, 7.684], [4.611, 9.432, 7.792], [5.838, 8.989, 8.746], [5.655, 7.423, 9.135], [3.056, 5.651, 16.213], [8.907, 2.919, 16.482], [1.722, 4.28, 24.465], [9.608, 3.415, 13.393], [8.701, 5.53, 15.065], [4.161, 0.771, 24.514], [10.196, 0.833, 18.807], [2.928, 7.602, 19.698], [1.758, 2.534, 22.508], [8.235, 7.577, 20.349], [1.721, 0.78, 24.461], [6.974, 7.775, 24.465], [0.831, 0.788, 20.721], [5.599, 4.274, 22.991], [0.351, 4.277, 22.989], [8.267, 6.024, 24.089], [5.273, 5.999, 18.903], [7.19, 2.655, 20.385], [7.808, 8.503, 17.739], [1.782, 5.963, 20.358], [3.488, 0.07, 20.171], [4.164, 4.273, 24.515], [5.599, 0.773, 22.992], [9.412, 0.776, 24.517], [0.518, 4.621, 16.976], [1.76, 9.525, 22.507], [1.398, 0.737, 17.135], [9.415, 4.275, 24.515], [0.667, 2.679, 18.806], [0.624, 7.8, 20.887], [9.73, 2.528, 22.699], [5.808, 4.298, 20.897], [0.514, 4.214, 20.812], [8.265, 9.523, 24.09], [9.735, 9.528, 22.701], [4.482, 2.523, 22.702], [7.026, 9.384, 20.237], [3.098, 4.386, 20.878], [7.009, 6.026, 22.506], [9.733, 6.026, 22.696], [6.938, 0.051, 15.91], [4.415, 4.167, 19.381], [5.312, 9.23, 18.868], [9.728, 4.25, 18.905], [8.264, 2.525, 24.092], [4.484, 9.522, 22.699], [7.01, 9.52, 22.508], [6.974, 4.277, 24.462], [1.723, 7.774, 24.459], [4.893, 0.816, 18.932], [1.76, 6.022, 22.503], [9.791, 7.966, 19.163], [5.852, 7.758, 20.927], [4.484, 6.023, 22.699], [0.348, 0.779, 22.992], [6.132, 0.781, 20.82], [5.886, 2.767, 18.87], [2.88, 8.555, 16.868], [2.013, 9.418, 20.434], [1.865, 2.643, 20.415], [9.415, 7.773, 24.511], [7.023, 0.354, 18.505], [0.351, 7.774, 22.987], [5.602, 7.772, 22.992], [3.015, 6.022, 24.087], [3.014, 2.525, 24.09], [4.164, 7.772, 24.515], [6.912, 6.09, 20.262], [3.015, 9.522, 24.089], [7.007, 2.524, 22.509], [6.971, 0.774, 24.462], [1.045, 9.253, 16.6], [5.048, 0.058, 12.63], [0.154, 6.06, 19.202], [9.024, 9.888, 19.859], [8.891, 1.714, 12.506], [8.248, 8.175, 14.902], [4.288, 7.706, 18.138], [7.547, 4.719, 12.856], [4.771, 9.967, 14.806], [8.287, 5.783, 18.123], [8.245, 4.478, 20.322], [0.812, 9.404, 18.773], [2.595, 4.922, 18.524], [4.26, 7.633, 13.955], [4.656, 6.093, 15.204], [6.961, 2.38, 15.753], [3.458, 2.377, 19.253], [10.253, 7.729, 17.11], [1.826, 3.241, 12.288], [10.013, 4.033, 15.266], [2.628, 1.716, 10.498], [8.836, 2.241, 19.392], [8.435, 6.942, 16.477], [9.332, 0.027, 17.152]]}, "structure_after_r2SCAN": {"cell_angstrom": [10.5, 10.5, 30.0], "elements": "O O O Si O Si Si Si O O O O O O Si O Si Si O O O O O O Si O Si O O Si Si Si O Si O O O Si Si O O O O O O O O Si O O O Si O Si O O O O O O Si O Si O Si O Si O Si O Si O O O O O O O Hf O O O O O O Hf Hf Hf O Hf O Hf O O Hf O O O O O O O O O O Hf O O Hf O O O O Hf O Hf Hf O O O O Hf O Hf O O Hf O O O Hf Hf O O Hf Hf Hf Hf O Hf Hf O O Hf O O O Sn O Sn Nd Nd O O O O O Sn Sn O O O Sn O O Sn O", "tags": "10100011111111100111100011000101010111110011101110101110000000100111000011211211212212221111122212121121122211221111222221211221111121222221222111111111111111111111111", "positions_angstrom": [[7.401, 0.415, 11.273], [4.009, 0.845, 6.079], [0.394, 2.85, 9.961], [4.506, 9.771, 6.194], [3.148, 3.468, 6.547], [2.521, 4.906, 7.143], [1.699, 4.71, 12.766], [9.33, 2.95, 9.548], [5.84, 4.363, 14.14], [2.64, 2.609, 16.163], [4.214, 0.549, 16.745], [2.08, 7.736, 12.586], [3.231, 5.374, 12.854], [8.813, 9.704, 12.778], [2.732, 0.971, 16.153], [4.399, 2.02, 8.439], [7.486, 9.611, 6.386], [3.914, 2.524, 9.876], [5.195, 2.08, 10.828], [0.261, 1.047, 11.822], [0.229, 9.053, 14.582], [7.993, 0.663, 6.244], [10.472, 0.589, 6.629], [8.596, 8.468, 5.971], [3.496, 6.972, 12.566], [6.54, 5.664, 11.083], [9.773, 7.464, 6.527], [3.448, 8.718, 5.483], [9.188, 4.302, 8.657], [5.686, 0.553, 11.228], [3.411, 1.947, 7.142], [2.297, 4.111, 16.698], [0.634, 7.739, 5.638], [1.252, 2.162, 11.154], [2.069, 1.305, 7.8], [4.341, 7.227, 11.252], [9.893, 7.407, 12.701], [7.923, 9.335, 11.423], [7.762, 9.958, 17.009], [8.458, 2.923, 10.919], [2.666, 6.396, 6.435], [0.243, 10.16, 9.024], [8.822, 8.898, 10.18], [3.223, 4.072, 9.626], [7.4, 2.065, 13.589], [9.349, 5.873, 6.454], [5.544, 9.992, 9.995], [0.742, 7.188, 11.832], [0.708, 7.926, 10.417], [8.902, 1.745, 8.523], [2.784, 0.17, 14.768], [9.834, 4.478, 7.168], [0.906, 5.592, 11.64], [9.442, 8.532, 13.814], [1.084, 4.936, 14.214], [1.863, 9.152, 7.323], [10.144, 7.732, 8.104], [6.03, 9.548, 5.613], [9.42, 3.087, 6.363], [0.948, 4.583, 7.317], [9.185, 1.55, 6.922], [3.348, 5.159, 8.5], [5.875, 7.048, 10.736], [7.209, 9.273, 7.948], [2.166, 7.961, 6.209], [5.832, 6.873, 16.196], [10.222, 8.683, 9.41], [6.791, 8.206, 11.562], [1.078, 0.036, 7.684], [4.611, 9.432, 7.792], [5.838, 8.989, 8.746], [5.655, 7.423, 9.135], [3.285, 5.167, 15.962], [8.91, 3.086, 16.517], [1.836, 3.859, 24.137], [9.654, 3.265, 13.34], [8.495, 5.374, 14.837], [4.275, 0.35, 24.187], [10.306, 0.397, 18.532], [3.005, 7.165, 19.37], [1.871, 2.112, 22.18], [8.335, 7.224, 20.151], [1.835, 0.359, 24.133], [7.088, 7.354, 24.138], [0.949, 0.364, 20.397], [5.712, 3.853, 22.664], [0.464, 3.856, 22.662], [8.381, 5.602, 23.762], [5.351, 5.584, 18.567], [7.275, 2.213, 20.038], [7.824, 8.376, 17.503], [1.831, 5.528, 20.04], [3.541, -0.43, 19.78], [4.278, 3.852, 24.188], [5.712, 0.351, 22.665], [9.525, 0.355, 24.189], [0.688, 4.313, 16.69], [1.873, 9.104, 22.179], [1.498, 0.258, 16.968], [9.528, 3.854, 24.187], [0.764, 2.288, 18.465], [0.704, 7.337, 20.554], [9.844, 2.107, 22.372], [5.929, 3.893, 20.577], [0.624, 3.804, 20.526], [8.379, 9.102, 23.763], [9.849, 9.107, 22.374], [4.596, 2.102, 22.374], [7.139, 9.002, 19.931], [3.192, 3.968, 20.59], [7.122, 5.605, 22.178], [9.847, 5.604, 22.368], [6.871, -0.076, 15.731], [4.511, 3.762, 19.114], [5.423, 8.877, 18.443], [9.778, 3.753, 18.46], [8.378, 2.104, 23.764], [4.597, 9.101, 22.371], [7.124, 9.098, 22.18], [7.087, 3.856, 24.134], [1.837, 7.353, 24.131], [4.943, 0.427, 18.632], [1.873, 5.601, 22.175], [9.799, 7.44, 18.795], [5.926, 7.371, 20.548], [4.598, 5.602, 22.371], [0.461, 0.358, 22.664], [6.137, 0.38, 20.536], [5.955, 2.394, 18.543], [3.086, 8.062, 16.542], [2.055, 8.959, 20.101], [1.935, 2.255, 20.108], [9.529, 7.352, 24.184], [7.077, 0.131, 18.335], [0.464, 7.353, 22.659], [5.716, 7.351, 22.664], [3.128, 5.601, 23.76], [3.127, 2.104, 23.763], [4.277, 7.351, 24.188], [7.05, 5.714, 19.909], [3.129, 9.1, 23.762], [7.121, 2.102, 22.181], [7.084, 0.353, 24.134], [1.195, 8.776, 16.328], [5.141, 0.028, 12.617], [0.217, 5.595, 18.85], [9.12, 9.482, 19.535], [8.95, 1.579, 12.458], [8.154, 8.064, 14.645], [4.432, 7.287, 17.891], [7.555, 4.506, 12.706], [4.819, 9.68, 14.688], [8.298, 5.797, 17.962], [8.297, 4.05, 19.853], [0.854, 8.896, 18.421], [2.69, 4.465, 18.246], [4.394, 7.408, 13.862], [4.792, 5.741, 14.91], [6.94, 2.295, 15.634], [3.543, 1.961, 18.972], [10.175, 7.402, 16.707], [1.8, 3.201, 12.276], [10.001, 4.083, 15.1], [2.663, 1.679, 10.497], [8.984, 1.82, 19.155], [8.075, 6.81, 16.215], [9.3, -0.057, 16.845]]}, "notes_on_the_results": {"known_limit": "Where our DFT code holds a lanthanide's 4f shell in the core, it uses pslibrary's PAW files with an added f projector. That projector was set by agreement with VASP, so a repeat in VASP isn't wholly independent. "}, "run_times": ["melt and quench of 2 cells with the learned potential PET-MAD, 64 runs (167 atoms): 2,183 to 5,127 s each on 4 vCPUs (AMD EPYC, Intel Xeon).", "r²SCAN relaxation in our DFT code, 128 runs (167 atoms): 126 to 1,354 s each on 16 vCPUs (AMD EPYC, Intel Xeon).", "HSE06 single point in our DFT code, 3 runs (167 atoms): 932 to 1,155 s each on 16 vCPUs (Intel Xeon)."]}